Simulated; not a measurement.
{"formula": "SrPO3F", "space_group": "P2_1/c", "property": "surface energy and band edges", "of": {"face": "(1 0 2)", "termination": "F (out of SrPO2F), with SrPO2 (out of SrPO2F) at 1.48 Å and O at 1.76 Å beneath it as cut"}, "method": {"name": "r²SCAN on a slab, with HSE06 for the band edges that are marked so", "program": "dft", "known_error": "In our tests on ten faces, ionisation energies were on average 0.4 eV off in HSE06 and 0.8 in r²SCAN, and up to 1.1 and 1.7 too low (MgO), and seven faces' affinities 0.3 and 0.4 eV off on average, and up to 0.9 and 1.2; the surface energy is untested."}, "notes": ["The band edges are the crystal's own, and leave out the face's states in the gap.", "The cut isn't flat, but goes round some atoms.", "The cut breaks 8.4 Sr–F (2.66 to 2.89 Å) and 8.4 Sr–O (2.56 to 2.69 Å) bonds per nm², for the two new faces together.", "The slab is bare and stoichiometric. A learned potential (PET-OMat) chose its cut and starting positions, from which r²SCAN relaxed it, with its middle held. A reconstruction may have been missed.", "The remaining notes are on the crystal's structure and ground state.", "The gap in r²SCAN is typically 20 to 30% too narrow, by our tests."], "caution": "Some of these results are doubtful; see the notes after them.", "structure": {"cell": {"a": 6.707, "b": 7.118, "c": 8.724, "beta": 128.26}, "sites": [["Sr", "4e", 0.1651, 0.1376, 0.271], ["P", "4e", 0.2839, 0.6451, 0.1799], ["O", "4e", 0.1152, 0.6831, 0.6172], ["O", "4e", 0.1985, 0.0136, 0.741], ["O", "4e", 0.3529, 0.5994, 0.0494], ["F", "4e", 0.4419, 0.2042, 0.1224]], "relaxed_in": "r²SCAN", "starting_structure": "a calculated one from the Materials Cloud three-dimensional crystals database, as copied in the data set Massive Atomic Diversity", "slab": {"atoms": 192, "thickness_A": 18.4, "surface_cell": {"a": 7.12, "b": 20.02, "gamma": 90.0}}}, "values": {"surface_energy_J_per_m2": 0.45, "ionisation_energy_eV": 7.26, "electron_affinity_eV": 0.94, "ionisation_energy_hse06_eV": 8.11, "electron_affinity_hse06_eV": 0.68, "gap_at_face_eV": 5.76, "filled_surface_states_above_valence_top_eV": 0.23, "empty_surface_states_below_conduction_bottom_eV": 0.33, "tensile_surface_stress_averaged_over_directions_N_per_m": 0.3, "outer_atoms_move_out_from_slab_middle_A": {"F": -0.1}}, "ground_state": {"method": "r²SCAN", "program": "dft", "energy_above_hull_meV_per_atom": 0, "magnetic_order": "none"}, "notes_on_the_results": {"notes": ["The lowest of the face's empty states lies only 1.27 eV under the vacuum level, and so may reach well outside the face.", "The gap is wider than any in our tests, so the band edges may be off by more than in those."]}, "run_times": {"this_property": ["The learned potential PET-OMat, first guess at the structure, which DFT may not use (24 atoms): 15 s on 4 vCPUs (AMD EPYC).", "The learned potential PET-OMat, screening and relaxations of candidate slabs, 3 runs (at most 128 atoms): from 3.2 min (1 face) to 15 min (15 faces) on 16 vCPUs, summing to 23 min.", "r²SCAN relaxation in a fixed cell, 8 runs (cell with vacuum): from 23 s (72 atoms, 9 k-points, 6 steps) to 3.2 min (192 atoms, 3 k-points, 7 steps) on 16 vCPUs, summing to 11 min.", "r²SCAN single point, 11 runs (cell with vacuum): from 9 s (48 atoms, 9 k-points) to 1.9 min (192 atoms, 3 k-points) on 16 vCPUs, summing to 7.6 min.", "r²SCAN single point, 3 runs (24 atoms): from 14 s (33 k-points) to 17 s (36 k-points) on 4 vCPUs (Intel Xeon), summing to 47 s.", "r²SCAN single point with band energies, 4 runs (cell with vacuum): from 28 s (72 atoms, 9 k-points, bands at 20 k-points) to 4.2 min (192 atoms, 3 k-points, bands at 11 k-points) on 16 vCPUs (AMD EPYC), summing to 7.6 min.", "r²SCAN single point with band energies (24 atoms, 3×3×3 k-mesh, bands at 1 k-point): 12 s on 4 vCPUs (Intel Xeon).", "HSE06 single point with band energies (24 atoms, 3×3×3 k-mesh, bands at 1 k-point): 9 s on 16 vCPUs (AMD EPYC).", "HSE06 single point, 3 runs (cell with vacuum): from 17 s (48 atoms, 4 k-points) to 1.8 min (120 atoms, 2 k-points) on 16 vCPUs (AMD EPYC), summing to 2.4 min.", "Together these used 14 vCPU-hours.", "These runs were for 4 cuts of its faces together."]}}